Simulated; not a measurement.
{"formula": "ZnNi2O4", "space_group": "I4_1/amd", "property": "magnetic ordering temperature, exchange couplings and magnons", "method": {"name": "r²SCAN+U (U = 2.4 eV on Ni) fit to collinear orders' energies, with a classical Monte Carlo", "program": "The DFT code and UppASD 6.0.2", "known_error": "On oxides and fluorides with a U it was mostly too low, and came within a quarter of the measured ordering temperature for 7 of 9 in our first test but only 1 of 11 in a second, where it gave 0.1 to 2 times the measured one, and it was far too high for a ferromagnetic iodide."}, "notes": ["These values belong to the calculated collinear order, which may well not be the real one, and another order would have others.", "The couplings are from the energies of collinear orders, with the relaxed crystal held. 19 runs were made, in cells of up to 28 atoms. The k-meshes have 150 to 343 points.", "The Curie–Weiss temperature is much rougher than an ordering temperature, and can have the wrong sign where couplings compete.", "A coupling's neighbours are the number of such pairs that an atom of its first site has, on average.", "With the same couplings, quantum spins S would have mean-field and Curie–Weiss temperatures (S + 1)/S times as large as these classical ones.", "With a U the couplings and magnons may still be too strong. Classical spins order too low, which can hide that in the temperature.", "The remaining notes are on the crystal's structure and ground state.", "In our tests on oxides, the gap in r²SCAN with a U missed measured ones by 0.5 eV on average, and was about as often too wide as too narrow.", "r²SCAN+U can choose the wrong magnetic order, or give one to a crystal that really has none."], "caution": "Some of these results are doubtful; see the notes after them.", "structure": {"origin_choice": 2, "cell": {"a": 5.602, "c": 8.8}, "sites": [["Zn", "4a", 0, 0.75, 0.125], ["Ni", "8d", 0, 0, 0.5], ["O", "16h", 0, 0.0241, 0.2618]], "relaxed_in": "r²SCAN+U (U = 2.4 eV on Ni)", "starting_structure": "a calculated one from the Open Quantum Materials Database"}, "values": {"curie_temperature_K": 40, "mean_field_temperature_K": 49, "curie_weiss_temperature_K": 49, "model_keeps_the_order": true, "magnon_bandwidth_meV": 43, "spin_wave_stiffness_meV_Å2": 68, "exchange_stiffness_pJ_per_m": 0.79, "mean_spins_with_what_they_induce_μB": {"Ni": 1.0}, "chief_couplings": [{"pair": "Ni–Ni", "distance_Å": 2.8, "neighbours": 2, "J_meV": 1.75}, {"pair": "Ni–Ni", "distance_Å": 2.96, "neighbours": 4, "J_meV": 0.92}, {"pair": "Ni–Ni", "distance_Å": 4.95, "neighbours": 8, "J_meV": 0.03}, {"pair": "Ni–Ni", "distance_Å": 5.22, "neighbours": 4, "J_meV": 0.12}, {"pair": "Ni–Ni", "distance_Å": 5.92, "neighbours": 8, "J_meV": 0.77}, {"pair": "Ni–Ni", "distance_Å": 6.26, "neighbours": 4, "J_meV": -0.05}, {"pair": "Ni–Ni", "distance_Å": 6.34, "neighbours": 4, "J_meV": -0.3}]}, "ground_state": {"method": "r²SCAN+U", "program": "dft", "energy_above_hull_meV_per_atom": 0, "magnetic_order": "ferromagnetic", "kind_of_order_is_decided_in_this_method": false}, "notes_on_the_results": {"notes": ["They are fitted to E = −Σ J e·e over pairs of unit vectors, so a positive J favours parallel spins. There are 10 couplings, out to 6.3 Å, which take in those of longer bonds. Of the couplings, 2 are too small to tell from none, and taken as none. The fit misses the energies by 0.05 meV per spin, where those energies span 11 meV per spin. In this method it is a metal, whose couplings can reach much further than these cells show, so the fit is rougher than an insulator's.", "All of one atom's couplings add up to: Ni +12.6 meV.", "In the model this order is stable against every small turn, so no spiral, canting or other order lies lower.", "Moments this small change their size as they turn, which the model leaves out, so the temperatures may be wrong by a factor of two or more.", "The magnons are from linear spin-wave theory without anisotropy. Their stiffness is the geometric mean of three principal values that run from 48 to 140 meV Å². The higher magnons would be broadened by the electrons' spin flips.", "The remaining notes are on the crystal's structure and ground state.", "The magnetic order is undecided, since the lowest states are too close to rank with confidence."]}, "run_times": {"this_property": ["r²SCAN+U single point, 18 runs (spin-polarised): from 18 s (28 atoms, 150 k-points) to 71 s (28 atoms, 192 k-points) on 16 vCPUs (AMD EPYC), summing to 12 min.", "r²SCAN+U single point (14 atoms, 7×7×7 k-mesh, spin-polarised): 28 s on 4 vCPUs (AMD EPYC).", "UppASD, classical Heisenberg Monte Carlo temperature scan with the model's ground state and spin waves (4 spins and 68 couplings per cell, supercells of some thousands of spins): 35 s on 16 vCPUs (AMD EPYC).", "Together these used 3.4 vCPU-hours."]}}